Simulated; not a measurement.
{"formula": "RuZn2Si", "space_group": "P6_3/mmc", "property": "relaxed structure and formation energy", "method": {"name": "r²SCAN", "program": "dft", "known_error": "On alloys and other crystals with few anions or none in our tests, it missed measured formation enthalpies by 0.05 eV per atom and volumes by 1.5% on average. Its competing phases and elements may have used any of our builds. Put on one zero, their energies agreed within 0.13 meV per atom in nine of ten, but about one magnetic run in fifty ended in another state."}, "notes": ["A learned potential took the relaxation's first steps, and DFT finished it. No distortion of lower symmetry was looked for, except any that an order of spins or orbitals brings, so the crystal may be unstable against one.", "The hull is built from a list of measured and predicted phases of these elements, in the same method. Most of those were relaxed by a learned potential and then loosely by DFT, which in a few left the potential's cell as it was.", "In our tests the cohesive energies of 22 transition metals missed by 0.4 eV per atom on average, and a compound carries its elements' errors in proportion.", "The states at the Fermi level are averaged over about 0.1 eV.", "The formation energy is relative to hcp Ru, hcp Zn and diamond Si.", "Our list of phases has no other structure of this formula, so none was compared."], "values": {"formation_energy_eV_per_atom": -0.265, "energy_above_hull_meV_per_atom": 89, "cohesive_energy_eV_per_atom": 3.74, "band_gap_eV": 0.0, "states_at_fermi_level_per_eV_per_atom": 0.37, "unenhanced_sommerfeld_coefficient_mJ_per_K2_per_mol_of_atoms": 0.86, "density_g_per_cm3": 7.39, "volume_Å3_per_atom": 14.6, "magnetic_order": "none", "dimensions_of_bonding": 3, "is_polar": false, "nearest_neighbours_Å": {"Ru–Si": 2.3, "Zn–Zn": 2.55}, "neighbours": {"Ru": "3 Si at 2.30 Å and 8 Zn (2 at 2.69 and 6 at 2.78 Å)", "Zn": "3 Zn at 2.55 Å, 4 Ru (1 at 2.69 and 3 at 2.78 Å) and 3 Si at 2.78 Å", "Si": "3 Ru at 2.30 Å and 6 Zn at 2.78 Å"}, "shortest_distances_of_other_pairs_Å": {"Ru–Ru": 3.98, "Si–Si": 3.98}, "lowest_mixture_of_other_formulas": [{"formula": "RuZn6", "space_group": "Fm-3m", "share_of_atoms": 0.583, "formation_energy_eV_per_atom": -0.162, "structure_is_from": "OQMD"}, {"formula": "Ru2Si3", "space_group": "Pbcn", "share_of_atoms": 0.417, "formation_energy_eV_per_atom": -0.623, "structure_is_from": "the Materials Project"}], "energy_above_that_mixture_meV_per_atom": 89}, "structure": {"cell": {"a": 3.98, "c": 8.512}, "sites": [["Ru", "2c", "1/3", "2/3", 0.25], ["Zn", "4f", "1/3", "2/3", 0.5656], ["Si", "2b", 0, 0, 0.25]], "relaxed_in": "r²SCAN", "before_relaxation": {"source": "a calculated one from the Alexandria database", "space_group": "P6_3/mmc", "cell": {"a": 4.026, "c": 8.558}, "sites": [["Ru", "2c", "1/3", "2/3", 0.25], ["Zn", "4f", "1/3", "2/3", 0.5665], ["Si", "2b", 0, 0, 0.25]]}}, "notes_on_the_results": {"notes": ["No lower state came from starting with parallel or opposed spins."]}, "run_times": {"relaxation_and_ground_state": ["The learned potential PET-MAD, first guess at the structure, which DFT may not use (8 atoms): 16 s on 4 vCPUs (AMD EPYC).", "r²SCAN single point, 9 runs: from 7 s (8 atoms, 324 k-points, light settings) to 23 s (16 atoms, 162 k-points, spin-polarised, light settings) on 4 vCPUs (Intel Xeon), summing to 1.9 min.", "r²SCAN single point, 2 runs (16 atoms, 200 k-points, spin-polarised, light settings): 6 to 7 s each on 16 vCPUs (AMD EPYC).", "r²SCAN relaxation (8 atoms, 500 k-points, 6 steps): 19 s on 4 vCPUs (Intel Xeon).", "r²SCAN single point with band energies (8 atoms, 500 k-points, bands at 185 k-points): 15 s on 4 vCPUs (Intel Xeon).", "Together these used 14 vCPU-minutes."]}}